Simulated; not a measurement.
{"formula": "KLi3Th2Se6", "space_group": "C2/m", "property": "band gap", "method": {"name": "HSE06, without phonons or spin–orbit coupling, but for the values that name the coupling", "program": "dft", "known_error": "In our tests on 150 semiconductors to which it gave 1 to 4 eV, HSE06 missed the measured gap by 0.3 eV on average, and was up to about 1 eV too narrow in ionic ones."}, "notes": ["HSE06's band edges were sought on its k-mesh, at points where the ground state's bands lie at or near their edges, and where its own levels pointed to a narrower gap. So a place that symmetry doesn't fix is usually taken from those bands, and is only rough.", "The change that spin–orbit coupling makes to the gap is from HSE06 made self-consistent with it.", "Coordinates of k are in the reciprocal axes of the conventional cell."], "caution": "The crystal's structure or ground state is in some doubt; see the notes after the results.", "values": {"band_gap_eV": 2.47, "gap_type": "indirect", "valence_top_at": "zone-boundary point k = (0, 0, 0.5)", "conduction_bottom_at": "zone-boundary point k = (1, 0, 0)", "least_direct_gap_eV": 2.57, "least_direct_gap_at": "near k = (1, 0.04, 0)", "band_gap_with_spin_orbit_eV": 2.45, "least_direct_gap_with_spin_orbit_eV": 2.53}, "structure": {"cell": {"a": 17.279, "b": 4.275, "c": 8.644, "beta": 99.45}, "sites": [["K", "2a", 0, 0, 0], ["Li", "2c", 0, 0, 0.5], ["Li", "4i", 0.3425, 0, 0.2102], ["Th", "4i", 0.3406, 0, 0.6731], ["Se", "4i", 0.1658, 0, 0.571], ["Se", "4i", 0.1856, 0, 0.1174], ["Se", "4i", 0.4975, 0, 0.2769]], "relaxed_in": "r²SCAN+rVV10", "starting_structure": "a calculated one from the Alexandria database"}, "ground_state": {"method": "r²SCAN+rVV10", "program": "dft", "energy_above_hull_meV_per_atom": 81, "band_gap_eV": 2.07, "band_gap_with_spin_orbit_eV": 2.05, "magnetic_order": "none"}, "notes_on_the_results": {"notes": ["The remaining notes are on the crystal's structure and ground state.", "The crystal's relaxation moved far from the starting structure."]}, "run_times": {"this_property": ["HSE06 single point with band energies, 2 runs (12 atoms): 17 s (15 k-points, bands at 3 k-points) and 18 s (36 k-points, bands at 5 k-points) on 16 vCPUs (Intel Xeon).", "HSE06+SOC single point with band energies (12 atoms, 15 k-points, bands at 3 k-points): 2.4 min on 16 vCPUs (Intel Xeon).", "Together these used 48 vCPU-minutes."]}}